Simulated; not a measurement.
{"defect": "a vacancy of O", "passivant": "F", "place": "5.6 Å into the amorphous SiO₂ from interface 1, Si(001) under SiO₂", "stack": "SiO₂ on Si(001) (model 3)", "series": ["the passivants of one O vacancy (at O153, a vacancy of O) in a stack of SiO₂ on Si(001) (model 3), by the passivant", "F at the O vacancy of amorphous SiO₂ in a stack of SiO₂ on Si(001) (model 3), by its depth at interface 1, Si(001) under SiO₂", "F, at the vacancy that O153 leaves in a stack of SiO₂ on Si(001) (model 3), and in stacks of the same bonding, by the channel's share of Ge"], "model": "The clean cell has 208 atoms and is 10.9 × 10.9 Å in the plane. It repeats 18 Å of Si and 12 Å of amorphous SiO₂, with no vacuum. In the plane the Si has r²SCAN's lattice constant (a = 5.444 Å). The film is one small, fully bonded network of about 2.2 g/cm³, which stands in for the glass. The channel's atoms with one, two and three bonds to O number 2, 5 and 2 at interface 1, and 2, 5 and 0 at interface 2. The cell is one of 48 networks that were annealed by switching bonds under a model of springs, with six H atoms on chosen sorts of site. The learned potential PET-MAD relaxed the lowest, and r²SCAN chose among eight for a low energy, a clean gap, a small field in the channel and a usual density. The cell was aged until 47 anneals and pushes with PET-MAD proposed nothing that r²SCAN put 0.01 eV lower. r²SCAN then relaxed its atoms and its period. A real interface has many local structures, and this is only one. The disorder of so small a cell leaves a built-in field of about 0.5 V/nm in the film, in HSE06, which shifts its levels with depth.", "method": "Plane-wave PAW DFT in our DFT code, with waves that fade out about a cutoff of 510 eV and end at 561, the one k-point (¼, ¼, ¼) and 0.01 eV of Gaussian smearing. The meta-GGA r²SCAN and the screened hybrid HSE06 each relaxed all the atoms, at a fixed lattice. The learned potential PET-MAD, which knows no charge, relaxed 48 starts of the bare defect and 46 with the passivant, and proposed their forms. Rough neutral single points, and then the relaxed states' orbitals, suggested which charges could be stable with the Fermi level between about -1.6 and 2.7 eV on HSE06's scale below. No charge past ±4 was tried, nor past ±2 in a cell that differs from the clean one only by an O atom or an added H. r²SCAN relaxed the likeliest forms, and any that were built by rule, with the charge +2, +1 or 0 when bare and +1, 0 or −1 with the passivant. In each charge that the bare defect or the passivated one held, it also relaxed any new form among the lowest two that another learned potential found from those forms and 32 or more distortions. For the bare and the passivated defect that search had two rounds, whose starts and forms are counted together, repeats included. The second had more and other distortions, and handed up to twice as many forms to r²SCAN. In the end, in the model of the images, one Gaussian and its dipole were replaced, unless that gave a lower energy, by three Gaussian charges of either sign, at the defect's centre and 4 Å above and below it, which add up to its own and are fitted to the far atoms' potential. The forms were then ranked again. HSE06 relaxed the lowest of them, and further starts. Each charge's lowest state was then solved again with a free spin and a search for lower electronic states. A charge counts only if it stays at the defect, and its periodic images are removed by this study's own solution of Komsa and Pasquarello's model for layered dielectrics. The single points are only of the charges that HSE06 holds. So small a cell can't show a shallow level. A layer's band edges are calculated apart, in the same functional on a k-mesh, and lined up by the potential at its inner atoms. They are the bulk material's, and lack a thin layer's confinement, though a monolayer's are those of the lone sheet. A crystal's have r²SCAN's shift from spin–orbit coupling, which nothing else has, and a glass's lie in the tails of its bands. No energy has vibrations or temperature.", "known_errors": "Against 10 measured activation energies of H₂'s reaction with dangling bonds and of the H's loss, with zero-point terms, HSE06 was 0.35 eV off on average (16% of their size). That missed our marks, but beat predicting no change between like cases. The others' mean misses were: HISS 0.36 eV (17%), r²SCAN 0.39 eV (18%). At the Si and Ge of a channel, its barriers counted from H₂ in the gas were on average 0.33 eV too low (21%), and its energies to free an H atom 0.48 eV too high (18%). Some of the measured barriers count from H₂ dissolved in the oxide, which could move that first error by 0.1 eV (6%) either way. Those are all in Si, SiGe, SiC or SiO₂, and no other material's, passivant's or step's energy was checked. r²SCAN's anharmonic X–H stretches were on average 2.6% from 12 measured ones, some of them on free surfaces. That failed our check, as it did no better between like cases than predicting no change. Against 10 measured levels of dangling bonds at Si and SiC under SiO₂, HSE06 was 0.58 eV off on average (28% of the gap). That failed our check, as it did no better between like cases than predicting no change. On Si its +1/0 levels were on average 0.31 eV too low (28%), and its 0/−1 levels 0.13 eV too high (12%). Against 46 measured levels of main-group defects in bulk crystals, placed in the middle of such stacks' channels, HSE06 gave a value for 43, and was 0.13 eV off on average (7% of the gap). That missed our marks, but beat predicting no change between like cases. Against 24 measured levels of transition metals placed likewise, HSE06 was 0.18 eV off on average (13% of the gap). That passed our check. Against 9 measured levels in insulators, which are less surely assigned, HSE06 gave a value for 7, and was 0.54 eV off on average (8% of the insulator's calculated gap), mostly too low. That missed our marks, but beat predicting no change between like cases. Against 36 measured valence offsets at insulators, HSE06 was 0.73 eV off on average (36% of their size), mostly too low. That missed our marks, but beat predicting no change between like cases. HSE06's isotropic hyperfine couplings were a median of 22% from 9 measured ones. That missed our marks, but beat predicting no change between like cases. This stack's HSE06 barrier for holes from Si into amorphous SiO₂, as a mean over its interfaces, is 0.69 eV (15%) under the median of 4 laboratories' measurements. This stack's HSE06 barrier for electrons from the valence edge of Si into amorphous SiO₂, as a mean over its interfaces, is 0.55 eV (13%) under the median of 2 laboratories' measurements. A 4×4 k-mesh moved r²SCAN's formation energies of seven defects by up to 0.03 eV (about 1%) in a stack on Si that is 12 Å wide, and a Si vacancy's by 0.18 eV (about 5%) in one of 11 Å. The search for forms had one round unless the method says two, and it can miss a lower one, above all in a glass. After one round, a harder search put some charge over 0.1 eV lower in r²SCAN in 18 of 70 random defects, by 0.55 eV on average (19% of those formation energies) and up to 1.3. After two, a third round did so in 8 of 50 others, by 0.47 eV on average (23% of those formation energies) and up to 1.0. A state with fewer than two unpaired electrons had our DFT code's light search for lower electronic states, and its standard one lowered none of 180 such states. In 139 defects, VASP's r²SCAN levels on the same structures differed by 0.02 eV on average (0.8% of the first layer's HSE06 gap). In 73 cases drawn at random, a wider search from another seed found a passivated form over 0.1 eV lower in r²SCAN for 21, by up to 3.44 eV (74% of its binding energy). In 69 cases, VASP's r²SCAN binding energy on the same structures differed by 0.03 eV on average (0.5%).", "notes": ["The lone interstitial: In HSE06's charge −1 it brings the new bond Si136–F209.", "At a level outside the gap of Si, one of the two charges would in time give its carrier to those bands. It stays at the defect here, since this thin cell's gap is wider or its own atoms hold it.", "Bare: In HSE06 these atoms have left their sites in the clean stack, by up to 1.8 Å: in charge +2, Si118, Si137, O152 and O188; in charge +1, Si137. The energies and levels of such a charge include that rearrangement.", "Bare: The defect may have further levels in its own layer's wider gap, since a charge whose orbital lies in the bands of Si can't be kept on it here.", "With the passivant: The defect may have further levels in its own layer's wider gap, since a charge whose orbital lies in the bands of Si can't be kept on it here.", "Bare: In a separate study of the same states, a cell of twice the area moved HSE06's level +1/0 by +0.34 eV (31% of the gap). So the levels aren't converged to better than that.", "Bare: In HSE06's charge +2 the atoms that have moved or rebonded reach nearly or right across the cell, so that form may need its own periodic images."], "conventions": "Edges, levels and orbitals count from each functional's own valence edge of Si, where that layer comes nearest to the bare defect, though a lone interstitial inside that layer counts from the edge at its own place. A built-in field makes that edge vary with depth, which moves any energy that changes the charge. A binding energy is what it takes to remove the passivant, and a reaction energy is negative where passivation gives energy off. An energy at an edge or at mid-gap has the Fermi level there in Si, and each defect in its lowest held charge. Atoms keep their numbers in the clean stack, added ones follow those, and z runs across the layers. Each near atom is at its periodic image nearest the defect, so a bond may cross the cell's edge. An IAO charge is an atom's charge in our DFT code's intrinsic atomic orbitals.", "band_edges_eV": {"HSE06": {"Si": {"valence": 0.0, "conduction": 1.13}, "amorphous SiO₂": {"valence": -3.77, "conduction": 3.7}}, "HISS": {"Si": {"valence": 0.0, "conduction": 1.41}, "amorphous SiO₂": {"valence": -4.27, "conduction": 4.27}}, "TASK": {"Si": {"valence": 0.0, "conduction": 1.0}, "amorphous SiO₂": {"valence": -3.57, "conduction": 4.92}}, "r²SCAN": {"Si": {"valence": 0.0, "conduction": 0.76}, "amorphous SiO₂": {"valence": -3.19, "conduction": 3.18}}, "G₀W₀ from HSE06, in the bulk crystal, on HSE06's scale, with no like correction to the defect's levels": {"known_error": "G₀W₀'s edges aren't shown to be better than the hybrids'. It has no vertex terms or vibrations, its gap of Si is 1.41 eV, or 26% over the 1.12 measured at room temperature, and a start from r²SCAN made seven crystals' gaps 6 to 15% narrower.", "Si": {"valence": -0.55, "conduction": 0.86}}}, "binding_energy_eV": {"against a free F atom": {"with both in charge +1": {"HSE06": 7.12, "HISS": 7.28, "r²SCAN": 7.29}, "with both in charge 0": {"HSE06": 4.38, "HISS": 4.74, "r²SCAN": 4.58}, "at the valence edge": {"HSE06": 5.39, "HISS": 5.93, "r²SCAN": 5.28}, "at mid-gap": {"HSE06": 4.83, "HISS": 5.23, "r²SCAN": 4.91}, "at the conduction edge": {"HSE06": 4.38, "HISS": 4.74, "r²SCAN": 4.58}}, "against interstitial F, as found at one place 5.2 Å into the amorphous SiO₂": {"at the valence edge, where HSE06 gives that the charge −1": {"HSE06": 2.93, "r²SCAN": 2.29}, "at mid-gap, where HSE06 gives that the charge −1": {"HSE06": 1.8, "r²SCAN": 1.53}, "at the conduction edge, where HSE06 gives that the charge −1": {"HSE06": 0.8, "r²SCAN": 0.83}}}, "reaction_energy_at_mid-gap_eV": {"exchanging atoms with F₂ molecules": {"HSE06": -4.05, "HISS": -4.58, "r²SCAN": -4.05}, "from HF, giving off 1/2 H₂": {"HSE06": -1.14, "HISS": -1.54, "r²SCAN": -1.23}}, "effect on the gap of Si": {"bare, it is neutral across the gap; with the passivant, it has a deep level in the gap": ["HSE06", "HISS", "r²SCAN"], "bare, it is neutral across the gap; with the passivant, it has the charge +1 across the gap, as a fixed charge or an ionised donor": ["TASK"]}, "lowest_held_charges_as_the_Fermi_level_rises_through_that_gap": {"bare": {"HSE06": ["0"], "HISS": ["0"], "TASK": ["0"], "r²SCAN": ["0"]}, "passivated": {"HSE06": ["+1", "0"], "HISS": ["+1", "0"], "TASK": ["+1"], "r²SCAN": ["+1", "0"]}}, "charge_transition_levels_eV": {"bare": {"+2/+1, which are never the lowest together in HSE06": {"HSE06": 0.71, "HISS": 0.88, "TASK": 0.64, "r²SCAN": 0.38}, "+2/0": {"HSE06": -0.51, "HISS": -0.24, "TASK": -1.06, "r²SCAN": -0.81}}, "passivated": {"+1/0": {"HSE06": 1.01, "HISS": 1.19, "TASK": 1.01, "r²SCAN": 0.7}, "0/−1": {"HSE06": 1.58, "HISS": 2.12, "TASK": 1.13, "r²SCAN": 1.2}}}, "agreement_of_the_functionals": {"spread_of_the_binding_energy_at_mid-gap": "0.40 eV, or 8% of HSE06's binding energy", "all_give_the_reaction_with_the_elements_one_sign": true}, "bare_at_mid-gap_in_HSE06": [{"charge": "0", "net_spin_moment_mu_B": 0, "atoms": [{"atom": "Si118", "bonds_angstrom": {"O176": 1.613, "O194": 1.646, "O159": 1.652, "Si137": 2.53}, "bond_angles_degrees": [105.8, 106.2, 107.1, 107.7, 107.7, 121.6], "iao_charge": 1.4, "iao_charge_in_the_clean_stack": 1.86}, {"atom": "Si137", "bonds_angstrom": {"O198": 1.631, "O193": 1.637, "O201": 1.648, "Si118": 2.53}, "bond_angles_degrees": [101.7, 102.1, 109.6, 109.7, 112.6, 121.0], "iao_charge": 1.4, "iao_charge_in_the_clean_stack": 1.85}], "distances_across_the_defect_angstrom": {"Si118–Si137": 2.53}, "new_bonds_angstrom": {"Si118–Si137": 2.53}, "largest_move_of_a_host_atom_angstrom": {"within 5 Å": 0.42, "beyond": 0.41}, "localised_orbitals": [{"eV": -3.12, "spin": "both", "filling": 1.0, "share_on_the_near_atoms": 0.41, "largest_shares": {"Si118": 0.11, "Si137": 0.1, "O193": 0.05, "O176": 0.03}}], "included_correction_for_periodic_images_eV": 0.0}], "passivated_in_HSE06": [{"charge": "+1", "net_spin_moment_mu_B": 0, "atoms": [{"atom": "F209", "bonds_angstrom": {"Si118": 1.765, "Si137": 1.804}, "bond_angles_degrees": [160.8], "iao_charge": -0.46}, {"atom": "Si118", "bonds_angstrom": {"O176": 1.564, "O159": 1.583, "O194": 1.589, "F209": 1.765}, "bond_angles_degrees": [98.3, 102.2, 108.2, 113.2, 115.9, 116.3], "iao_charge": 1.91, "iao_charge_in_the_clean_stack": 1.86}, {"atom": "Si137", "bonds_angstrom": {"O198": 1.578, "O201": 1.579, "O193": 1.585, "F209": 1.804}, "bond_angles_degrees": [97.8, 99.0, 108.3, 110.5, 117.7, 119.9], "iao_charge": 1.89, "iao_charge_in_the_clean_stack": 1.85}], "distances_across_the_defect_angstrom": {"Si118–Si137": 3.52}, "new_bonds_angstrom": {"Si118–F209": 1.76, "Si137–F209": 1.8}, "largest_move_of_a_host_atom_angstrom": {"within 5 Å": 0.19, "beyond": 0.11}, "included_correction_for_periodic_images_eV": 0.17, "near_atoms_angstrom": {"F209": [0.2, -0.2, -0.39], "Si118": [1.13, 0.13, 1.08], "Si137": [-0.62, -1.1, -1.72], "O159": [0.39, 1.28, 1.88], "O194": [1.18, -1.29, 1.78], "O176": [2.46, 0.61, 0.4], "O198": [-2.0, -0.34, -1.72], "O193": [-0.57, -2.54, -1.06], "O201": [0.17, -0.82, -3.06], "O143": [-2.11, 1.7, 1.98], "Si140": [-0.7, 2.48, 2.19], "O180": [-2.24, -2.79, 0.92], "O179": [1.81, 2.6, -2.11], "O164": [-3.48, -0.55, 1.58], "O163": [-0.38, 3.69, 1.18], "Si132": [-1.37, -3.65, -0.13], "Si117": [-2.99, 0.61, -2.63], "Si130": [-3.02, 0.54, 2.69], "Si121": [4.03, 0.96, 0.17]}}, {"charge": "0", "net_spin_moment_mu_B": 1, "atoms": [{"atom": "F209", "bonds_angstrom": {"Si118": 1.583}, "iao_charge": -0.53}, {"atom": "Si118", "bonds_angstrom": {"F209": 1.583, "O176": 1.59, "O194": 1.609, "O159": 1.617}, "bond_angles_degrees": [103.4, 105.3, 109.7, 110.0, 111.4, 116.4], "iao_charge": 1.91, "iao_charge_in_the_clean_stack": 1.86}, {"atom": "Si137", "bonds_angstrom": {"O201": 1.622, "O198": 1.633, "O193": 1.641}, "bond_angles_degrees": [101.7, 108.8, 116.9], "iao_charge": 1.39, "iao_charge_in_the_clean_stack": 1.85}], "distances_across_the_defect_angstrom": {"Si118–Si137": 3.86}, "new_bonds_angstrom": {"Si118–F209": 1.58}, "largest_move_of_a_host_atom_angstrom": {"within 5 Å": 0.6, "beyond": 0.4}, "hirshfeld_spins": {"Si137": 0.65}, "hyperfine_couplings_MHz": [{"atom": "Si137", "isotope": "Si-29", "isotropic": -1344.7, "principal_values": [-1459.8, -1287.6, -1286.8]}, {"atom": "F209", "isotope": "F-19", "isotropic": 460.2, "principal_values": [408.9, 409.8, 561.8]}, {"atom": "O193", "isotope": "O-17", "isotropic": -109.6, "principal_values": [-128.3, -100.9, -99.6]}, {"atom": "O201", "isotope": "O-17", "isotropic": -103.3, "principal_values": [-124.5, -93.4, -92.0]}], "localised_orbitals": [{"eV": -0.37, "spin": "up", "filling": 1.0, "share_on_the_near_atoms": 0.83, "largest_shares": {"Si137": 0.51, "O201": 0.09}}], "included_correction_for_periodic_images_eV": 0.0}, {"charge": "−1", "net_spin_moment_mu_B": 0, "atoms": [{"atom": "F209", "bonds_angstrom": {"Si118": 1.701}, "iao_charge": -0.59}, {"atom": "Si118", "bonds_angstrom": {"O194": 1.693, "O176": 1.698, "F209": 1.701, "O159": 1.714, "Si137": 2.526}, "iao_charge": 1.5, "iao_charge_in_the_clean_stack": 1.86}, {"atom": "Si137", "bonds_angstrom": {"O198": 1.657, "O193": 1.662, "O201": 1.687, "Si118": 2.526}, "bond_angles_degrees": [98.4, 102.2, 105.1, 106.8, 112.8, 129.5], "iao_charge": 1.28, "iao_charge_in_the_clean_stack": 1.85}], "distances_across_the_defect_angstrom": {"Si118–Si137": 2.53}, "new_bonds_angstrom": {"Si118–Si137": 2.53, "Si118–F209": 1.7}, "largest_move_of_a_host_atom_angstrom": {"within 5 Å": 0.53, "beyond": 0.57}, "localised_orbitals": [{"eV": -1.01, "spin": "both", "filling": 1.0, "share_on_the_near_atoms": 0.38, "largest_shares": {"Si137": 0.13, "Si118": 0.08, "F209": 0.04, "O176": 0.04}}], "included_correction_for_periodic_images_eV": 0.14}], "higher_forms_with_the_passivant": {"charge +1": {"HSE06": [{"eV_higher": 0.08, "net_spin_moment_mu_B": 0, "new_bonds_angstrom": {"Si118–F209": 1.58, "Si137–O188": 1.86}}], "r²SCAN": [{"eV_higher": 0.13, "net_spin_moment_mu_B": 0, "new_bonds_angstrom": {"Si118–F209": 1.58, "Si137–O188": 1.87}}]}, "charge 0": {"r²SCAN": [{"eV_higher": 0.08, "net_spin_moment_mu_B": 1, "new_bonds_angstrom": {"Si118–F209": 1.57}}]}, "charge −1": {"r²SCAN": [{"eV_higher": 0.51, "net_spin_moment_mu_B": 0, "new_bonds_angstrom": {"Si137–F209": 1.58}}, {"eV_higher": 0.6, "net_spin_moment_mu_B": 0, "new_bonds_angstrom": {"Si118–F209": 1.58}}]}}, "run_times": ["r²SCAN relaxation in our DFT code, 42 runs (207 to 209 atoms): 37 to 895 s each on 16 vCPUs (AMD EPYC, AMD EPYC 9755, Intel Xeon, Intel Xeon 6975P-C, Intel Xeon Platinum 8488C).", "search of the defect's forms with the learned potential PET-MAD, 6 runs (207 to 209 atoms): 177 to 352 s each on 16 vCPUs (AMD EPYC, Intel Xeon).", "r²SCAN single point with a search for lower states in our DFT code, 8 runs (207 to 209 atoms): 62 to 223 s each on 16 vCPUs (AMD EPYC, Intel Xeon, Intel Xeon 6975P-C).", "r²SCAN rough single points on the proposed forms in our DFT code, 14 runs (207 to 209 atoms): 26 to 183 s each on 16 vCPUs (AMD EPYC, Intel Xeon, Intel Xeon 6975P-C, Intel Xeon Platinum 8488C).", "relaxations with a learned potential, and not DFT, 14 runs (207 to 209 atoms): 4 to 13 s each on one shared H100.", "r²SCAN single point with a search for lower states in our DFT code (207 atoms): 10 s on one H100.", "HSE06 relaxation in our DFT code, 3 runs (207 to 208 atoms): 15 to 26 s each on one H200.", "HSE06 single point with a search for lower states in our DFT code, 2 runs (207 to 208 atoms): 27 to 31 s each on one H200.", "HSE06 relaxation in our DFT code (207 atoms): 15 s on one H100.", "HSE06 single point with a search for lower states in our DFT code, 2 runs (207 atoms): 27 to 37 s each on one H100.", "HSE06 relaxation in our DFT code, 5 runs (208 to 209 atoms): 229 to 697 s each on 16 vCPUs (AMD EPYC, Intel Xeon).", "HSE06 single point with a search for lower states in our DFT code, 4 runs (208 to 209 atoms): 738 to 2,278 s each on 16 vCPUs (AMD EPYC, Intel Xeon).", "HISS single point with a search for lower states in our DFT code (207 atoms): 43 s on one H100.", "HISS single point with a search for lower states in our DFT code, 3 runs (207 to 208 atoms): 49 to 53 s each on one H200.", "TASK single point with a search for lower states in our DFT code (207 atoms): 10 s on one H100.", "TASK single point with a search for lower states in our DFT code, 6 runs (207 to 208 atoms): 72 to 164 s each on 16 vCPUs (AMD EPYC).", "r²SCAN relaxation in our DFT code (208 atoms): 13 s on one H100.", "HISS single point with a search for lower states in our DFT code, 3 runs (208 atoms): 763 to 1,414 s each on 16 vCPUs (AMD EPYC, Intel Xeon)."]}